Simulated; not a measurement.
{"formula": "SrCuGa2Al", "space_group": "I-4m2", "property": "plasma frequency and Fermi velocity", "method": {"name": "r²SCAN", "program": "The DFT code and BoltzTraP2 26.3.1", "known_error": "In our tests on 28 metals, its plasma frequencies missed the measured ones by 13% in the median and were mostly too high, most of all in the magnets Fe and FeSn, at 1.7 and 2.6 times the measured."}, "notes": ["BoltzTraP2 interpolated the bands from 187 irreducible k-points. The sums over the Fermi surface are at 300 K, without spin–orbit coupling. The plasma frequency is Drude's, unscreened. All electrons are taken to have one mean free path λ, which isn't calculated. Correlations that make electrons heavier are left out."], "structure": {"cell": {"a": 4.255, "c": 10.892}, "sites": [["Sr", "2a", 0, 0, 0], ["Cu", "2c", 0, 0.5, 0.25], ["Ga", "4e", 0, 0, 0.3807], ["Al", "2d", 0, 0.5, 0.75]], "relaxed_in": "r²SCAN", "starting_structure": "a calculated one from the Alexandria database"}, "values": {"plasma_frequency_eV": 5.45, "rms_fermi_velocity_1e5_m_per_s": 8.43, "resistivity_times_mean_free_path_1e-16_ohm_m2": 14.1, "lowest_plasma_frequency_eV": 5.31, "highest_plasma_frequency_eV": 5.73, "resistivity_times_mean_free_path_along_best_axis_1e-16_ohm_m2": 13.5, "resistivity_times_mean_free_path_along_worst_axis_1e-16_ohm_m2": 14.5}, "ground_state": {"method": "r²SCAN", "program": "dft", "energy_above_hull_meV_per_atom": 75, "magnetic_order": "none"}, "notes_on_the_results": {"notes": ["The plasma frequency is 5.31 eV in the ab plane and 5.73 along c, with a root mean square of 5.45. On their own k-mesh, these sums have 0.32 states per eV and atom at the Fermi level.", "The resistivity times λ is 14.5 × 10⁻¹⁶ Ω m² in the ab plane and 13.5 along c, with a harmonic mean of 14.1."]}, "run_times": {"this_property": ["r²SCAN single point with band energies, 3 runs (5 atoms, 512 k-points): from 8 s (bands at 89 k-points) to 16 s (bands at 320 k-points) on 4 vCPUs (AMD EPYC), summing to 35 s.", "BoltzTraP2, band interpolation and Boltzmann transport, 2 runs (5 atoms, 3 bands): 7 s (187 irreducible k-points) and 8 s (89 irreducible k-points) on 4 vCPUs (AMD EPYC).", "Together these used 3.3 vCPU-minutes."]}}